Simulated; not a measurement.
{"formula": "HoAl", "space_group": "Pbcm", "property": "Bader charges", "method": {"name": "r²SCAN, with Bader's analysis of the density", "program": "our DFT code", "known_error": "In our tests on ten compounds of lanthanides with 4f in the core, our DFT code's charge on the lanthanide was 0.03 to 0.08 e higher than VASP's, and no other element's differed by more."}, "notes": ["Sites are numbered by element in the order of the structure's list, and are given only where an element's atoms differ by 0.05 e or more.", "A Bader charge is not an oxidation state: in a salt it's usually smaller, and in an alloy it also counts how the atoms share the space.", "Our own script averages the atoms' charges, and gives any maximum of the density on a bond between two like atoms of a non-metal or metalloid to those atoms.", "Electrons between the atoms, as in an electride, count as an atom's unless the density has a maximum there.", "The remaining notes are on the crystal's structure and ground state.", "Ho is calculated as trivalent, with its 4f electrons held in the core, so their moment and levels are left out. Its PAW file is pslibrary's, regenerated with an added f projector that was set by agreement with VASP."], "caution": "The crystal's structure or ground state is in some doubt; see the notes after the results.", "structure": {"cell": {"a": 5.792, "b": 11.332, "c": 5.574}, "sites": [["Ho", "4d", 0.0983, 0.1671, 0.25], ["Ho", "4d", 0.3373, 0.4846, 0.25], ["Al", "4c", 0.5668, 0.25, 0], ["Al", "4d", 0.1621, 0.9013, 0.25]], "relaxed_in": "r²SCAN", "starting_structure": "a calculated one from the Materials Project"}, "values": {"mean_charges_e": {"Ho": 1.19, "Al": -1.19}, "charges_of_unlike_sites_e": {"Al1": -0.93, "Al2": -1.46}, "mean_basin_volumes_Å3": {"Ho": 19.4, "Al": 26.3}}, "ground_state": {"method": "r²SCAN", "program": "our DFT code", "energy_above_hull_meV_per_atom": 0, "magnetic_order_without_4f_moments": "none"}, "notes_on_the_results": {"notes": ["The remaining notes are on the crystal's structure and ground state.", "Learned potentials relaxed some other structures of this formula and put them higher, and DFT didn't calculate them, so one may still be lower."]}, "run_times": {"this_property": ["Our DFT code, r²SCAN single point with Bader charges (16 atoms, 252 k-points): 16 s on 16 vCPUs (AMD EPYC)."]}}